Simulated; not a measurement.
{"formula": "Y3MnGaS7", "space_group": "P6_3", "property": "refractive index and optical absorption", "method": {"name": "r²SCAN by independent particles, moved to HSE06's gap, without excitons, local fields, phonons or spin–orbit coupling", "program": "dft", "known_error": "We have no test on magnets, and in our tests on 54 other crystals with direct gaps over 1.2 eV, it missed the refractive index measured below the gap by 3% on average."}, "notes": ["In a magnet one shift for all transitions is crude, and those within an ion's own shell, which colour many such crystals, are missing.", "The onsets share the error of HSE06's gap. In our tests on eight chalcogenides of divalent manganese, HSE06 missed the measured gap by 0.3 eV on average, and was about 1 eV too narrow in the one oxide.", "Coordinates of k are in the reciprocal axes of the conventional cell.", "The remaining notes are on the crystal's structure and ground state.", "r²SCAN can choose the wrong magnetic order, or give one to a crystal that really has none."], "caution": "The crystal's structure or ground state is in some doubt; see the notes after the results.", "values": {"refractive_index_at_long_wavelengths": 2.5, "electronic_permittivity": 6.24, "refractive_index_at_589_nm": 2.64, "refractive_index_at_589_nm_by_polarisation": {"across c": 2.61, "along c": 2.69}, "birefringence_at_long_wavelengths": 0.054, "birefringence_at_589_nm": 0.082, "abbe_number": 13, "onset_of_direct_absorption_at_1_per_μm_eV": 2.94, "onset_above_band_gap_eV": 0.13, "onset_of_direct_absorption_at_10_per_μm_eV": 3.65, "direct_absorption_at_589_nm_per_μm": 0, "efficiency_of_an_ideal_solar_cell_0.5_μm_thick_by_direct_absorption_percent": 5.0}, "structure": {"cell": {"a": 9.693, "c": 6.147}, "sites": [["Y", "6c", 0.1516, 0.3794, 0], ["Mn", "2a", 0, 0, 0.3211], ["Ga", "2b", "1/3", "2/3", 0.4251], ["S", "2b", "1/3", "2/3", 0.7907], ["S", "6c", 0.0912, 0.5724, 0.2658], ["S", "6c", 0.1044, 0.2425, 0.587]], "relaxed_in": "r²SCAN", "starting_structure": "a guess, made by putting other elements into another crystal's structure, and relaxing or resizing it with learned potentials"}, "ground_state": {"method": "r²SCAN", "program": "dft", "energy_above_hull_meV_per_atom": 12, "magnetic_order": "antiferromagnetic"}, "notes_on_the_results": {"notes": ["Every transition is moved up by 1.02 eV, which makes the least direct gap 2.94 eV, as in HSE06. The band gap in HSE06 is 2.81 eV, and without phonons nothing is absorbed between the two.", "The transition across r²SCAN's least direct gap, at a point near k = (0.3, 0.12, 0.42), is weak: its Kane energy 2|p|²/m is 0.06 eV, as a mean over polarisations (0.03 across c and 0.11 along c). The first transition at that point whose mean Kane energy is 1 eV or more lies 2.44 eV higher.", "Up to 10 eV, the mean ε₂, smoothed, has a peak of 10 at 6.9 eV.", "Sunlight (AM1.5G) offers 3.0 mA/cm² above the band gap of 2.81 eV, of which a film 500 nm thick on a mirror, with no reflection at its front, absorbs 2.2 by direct transitions. With only the radiative loss of a perfect absorber with that gap, a film's efficiency would be 5.0%.", "The remaining notes are on the crystal's structure and ground state.", "Without a U, the gap in r²SCAN of a compound with moments on an open d shell can be several times too narrow."]}, "run_times": {"this_property": ["HSE06 single point with band energies (24 atoms, 36 k-points, bands at 5 k-points, spin-polarised): 3.0 min on 16 vCPUs (AMD EPYC).", "r²SCAN single point with independent-particle optics, 2 runs (24 atoms, 96 k-points, spin-polarised): 1.8 min (1 k-point for the optics, 79 empty bands) and 31 min (135 empty bands) on 16 vCPUs (AMD EPYC).", "Together these used 9.5 vCPU-hours."]}}